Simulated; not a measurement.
{"material": "amorphous Ta₀.₉Sm₀.₁O₂.₄ on monolayer WS₂", "family": "amorphous insulators on monolayer channels", "design": {"channel": "WS2", "host": "Ta", "guest": "Sm", "share": 0.1, "nitrogen": 0}, "what": "one periodic stack of amorphous Ta₀.₉Sm₀.₁O₂.₄ and monolayer WS₂, with two interfaces", "formula": "Sm3Ta27W12H8O76S24", "method": "A stack is periodic, with one perfect trigonal prismatic sheet of 12 formula units between the two faces of a film of the insulator. The film was melted and quenched alone by the learned potential PET-MAD, with every mass set to 25 u, and four hydrogens on each face, which extra anions balance (two H₂O in an oxide). Restraints kept it within 21 Å, the anions apart, and each hydrogen on an anion near its face. That potential, with D3's dispersion, laid the sheet on the film and set the stack's height. Then r²SCAN+rVV10 relaxed its atoms for up to about eight steps at Γ, and r²SCAN at one other k-point lined up the sheet and the film's middle by the potentials at their atoms. The insulator's edges are medians over 6 cells of the glass alone, which PET-MAD quenched and r²SCAN relaxed. They are from PBE0 with 1/ε∞ of exact exchange, in one snapshot of PET-MAD's zero-point and 300 K vibrations. The sheet is cut from the 2H crystal, as r²SCAN+rVV10 relaxes that. Its edges are the free sheet's in HSE06, each moved as spin–orbit coupling moves r²SCAN's. The code is our DFT code, but for the crystal, the spin–orbit shifts and the glass's ε∞, which are VASP's.", "check_against_measurements": {"summary": "This method failed its check, against 20 barriers for holes by photoemission on MoS₂ and WS₂ of one or more layers. A change of insulator was 1.31 eV off (root mean square), where 0.5 was allowed and predicting no change gives 1.28. The values were 1.0 eV off, and the worst, one each of TiO₂ and ZnO, 2.5 eV. Three changes of channel on silica were 0.95 eV off, against 0.57. Six conduction edges by internal photoemission were from 0.4 eV too low to 1.4 eV too high. These figures are from before hydrogen was tethered to the anions in the melt. The channel's gap, which the barrier for electrons subtracts, is unchecked, as are the density, the permittivity and the bonds.", "properties": {}}, "known_limit": "Where our DFT code holds a lanthanide's 4f shell in the core, it uses pslibrary's PAW files with an added f projector. That projector was set by agreement with VASP, so a repeat in VASP isn't wholly independent.", "caveats": ["The barriers rest on the dipoles of the film's faces, which the potential and the assumed amount of hydrogen set, and the standard errors leave that out. The potential feels no long-range field, and nothing keeps a film unpolarised. So a stack's barriers are for the film's middle, between faces whose own can differ by 2 eV. An insulator that is grown on a sheet may meet it quite differently, and its screening of the sheet's gap isn't included.", "A stack has a gap if r²SCAN gives it over 0.3 eV at its one k-point. The others are averaged in, and the mean is unsound if they are the majority.", "The learned potential treated Sm as Y. DFT has Sm with its 4f shell in the core, so the edges leave out any 4f levels.", "By our own rule, a cell is partly crystallised if its cations' strongest Bragg peak is over half a perfect crystal's. Glassy ones have 0.15 to 0.4 of it, and some lie between.", "The hybrid's gaps of these glasses can miss those of real films by about 2 eV either way. Silica's is 9.9 eV against a measured 8.9 (Afanas'ev and Stesmans, 2000).", "The quick quench leaves defects in some films, such as molecules of water, or silicon with under four anions."], "this_stack": {"electron_barrier_ev": 1.101, "hole_barrier_ev": 2.482, "r2scan_gap_at_one_k_point_ev": 2.468}, "mean_of_all_stacks": {"electron_barrier_ev": 0.81, "hole_barrier_ev": 2.774, "percent_with_a_gap": 100.0}, "partly_crystallised": false, "strongest_bragg_peak_of_the_cations": 0.305, "closest_pair_across_without_hydrogen": {"atoms": "S–O", "angstrom": 2.74}, "hydrogens_on_no_anion": 0, "quench_ps": 14.1, "structure_from_learned_potential": {"lattice_angstrom": [[10.97, 0.0, 0.0], [-5.485, 9.5, 0.0], [0.0, 0.0, 24.14]], "sites_fractional": [["W", 0.1637, 0.6898, 0.0688], ["S", 0.8311, 0.3543, 0.0047], ["S", 0.8303, 0.3543, 0.1331], ["W", 0.33, 0.0207, 0.0684], ["S", 0.9961, 0.687, 0.0039], ["S", 0.9967, 0.6883, 0.1334], ["W", 0.164, 0.1878, 0.0685], ["S", 0.83, 0.8543, 0.0037], ["S", 0.8306, 0.8552, 0.1331], ["W", 0.3311, 0.5214, 0.0684], ["S", 0.9979, 0.1882, 0.0038], ["S", 0.9972, 0.1877, 0.1331], ["W", 0.4966, 0.8542, 0.0683], ["S", 0.1633, 0.5231, 0.005], ["S", 0.1633, 0.5214, 0.1319], ["W", 0.497, 0.3545, 0.0694], ["S", 0.1638, 0.0215, 0.0036], ["S", 0.1637, 0.0215, 0.1331], ["W", 0.6634, 0.6883, 0.0688], ["S", 0.3319, 0.3546, 0.0046], ["S", 0.3297, 0.3549, 0.1335], ["W", 0.8307, 0.0212, 0.0683], ["S", 0.497, 0.6873, 0.0035], ["S", 0.4965, 0.688, 0.1332], ["W", 0.6631, 0.1871, 0.0686], ["S", 0.33, 0.8541, 0.0036], ["S", 0.3307, 0.855, 0.1333], ["W", 0.8299, 0.5215, 0.0689], ["S", 0.4974, 0.189, 0.0039], ["S", 0.4968, 0.1873, 0.1333], ["W", 0.9972, 0.8547, 0.0684], ["S", 0.6624, 0.5213, 0.005], ["S", 0.6637, 0.522, 0.1338], ["W", 0.9969, 0.3535, 0.0686], ["S", 0.6641, 0.0215, 0.0037], ["S", 0.6639, 0.0211, 0.1329], ["Ta", 0.5183, 0.1732, 0.5277], ["Ta", 0.6137, 0.6888, 0.3952], ["O", 0.3672, 0.2096, 0.5082], ["Ta", 0.804, 0.8197, 0.699], ["O", 0.5249, 0.3319, 0.3571], ["Ta", 0.1965, 0.9641, 0.3629], ["O", 0.178, 0.4501, 0.7031], ["O", 0.2113, 0.5482, 0.8166], ["O", 0.1967, 0.0589, 0.299], ["O", 0.4636, 0.0098, 0.475], ["O", 0.4578, 0.1553, 0.604], ["O", 0.1955, 0.3995, 0.9134], ["O", 0.9674, 0.0064, 0.7516], ["O", 0.3697, 0.3453, 0.7121], ["O", 0.3964, 0.7778, 0.5295], ["O", 0.361, 0.9531, 0.3502], ["O", 0.9946, 0.9296, 0.3899], ["O", 0.9384, 0.3715, 0.4796], ["Ta", 0.2859, 0.4997, 0.3115], ["O", 0.5368, 0.7503, 0.4536], ["O", 0.6359, 0.6459, 0.7008], ["O", 0.5612, 0.2247, 0.7341], ["O", 0.7254, 0.8696, 0.3676], ["O", 0.7608, 0.1131, 0.7667], ["O", 0.8198, 0.6215, 0.5353], ["Ta", 0.7698, 0.065, 0.6028], ["O", 0.4649, 0.95, 0.7791], ["O", 0.6716, 0.4653, 0.6426], ["O", 0.6888, 0.6584, 0.8728], ["O", 0.7097, 0.9053, 0.5485], ["O", 0.6015, 0.2997, 0.4626], ["Ta", 0.5905, 0.5849, 0.6238], ["O", 0.798, 0.9838, 0.8652], ["O", 0.4117, 0.4131, 0.6026], ["O", 0.9352, 0.0061, 0.4881], ["O", 0.6492, 0.4711, 0.7862], ["O", 0.2224, 0.8219, 0.8304], ["O", 0.8957, 0.431, 0.7048], ["O", 0.787, 0.7532, 0.4521], ["O", 0.4701, 0.6742, 0.632], ["O", 0.2294, 0.4874, 0.6051], ["Sm", 0.1173, 0.9075, 0.7639], ["O", 0.2684, 0.9361, 0.5521], ["O", 0.9367, 0.758, 0.8205], ["O", 0.7223, 0.0312, 0.4443], ["O", 0.2212, 0.5872, 0.4645], ["O", 0.736, 0.6204, 0.3599], ["O", 0.7285, 0.187, 0.6538], ["Ta", 0.9104, 0.7144, 0.3958], ["Ta", 0.3363, 0.9633, 0.6297], ["O", 0.9969, 0.2035, 0.402], ["O", 0.9332, 0.5125, 0.8118], ["O", 0.2587, 0.5954, 0.2526], ["Ta", 0.3407, 0.7484, 0.7949], ["O", 0.4731, 0.7549, 0.8508], ["O", 0.15, 0.176, 0.6266], ["O", 0.0778, 0.1618, 0.8468], ["O", 0.2651, 0.3381, 0.2891], ["O", 0.4719, 0.4845, 0.4392], ["Ta", 0.9137, 0.0965, 0.8019], ["O", 0.1527, 0.461, 0.3665], ["Ta", 0.5765, 0.9245, 0.494], ["O", 0.7077, 0.3292, 0.5555], ["Ta", 0.7813, 0.3818, 0.638], ["O", 0.6005, 0.6314, 0.5466], ["Ta", 0.8827, 0.0163, 0.416], ["O", 0.0018, 0.8986, 0.5608], ["O", 0.9376, 0.1752, 0.5745], ["Ta", 0.6617, 0.7984, 0.845], ["Ta", 0.4466, 0.3027, 0.4291], ["Ta", 0.7982, 0.5741, 0.8333], ["O", 0.1688, 0.6768, 0.7368], ["Ta", 0.2561, 0.3509, 0.652], ["Ta", 0.0384, 0.4845, 0.7574], ["O", 0.2467, 0.7555, 0.6285], ["O", 0.172, 0.8519, 0.4387], ["O", 0.3755, 0.3914, 0.8253], ["O", 0.7101, 0.829, 0.773], ["O", 0.016, 0.3065, 0.7909], ["O", 0.6153, 0.0624, 0.556], ["O", 0.0534, 0.7652, 0.3427], ["O", 0.0715, 0.6534, 0.527], ["Ta", 0.2349, 0.7913, 0.4991], ["Ta", 0.596, 0.0792, 0.7283], ["O", 0.2995, 0.1232, 0.7868], ["Ta", 0.8797, 0.4958, 0.5171], ["O", 0.9426, 0.7783, 0.7066], ["O", 0.1937, 0.3363, 0.4903], ["O", 0.9384, 0.4806, 0.5959], ["Ta", 0.4444, 0.2993, 0.7747], ["Sm", 0.3786, 0.5587, 0.5206], ["O", 0.4096, 0.7045, 0.7323], ["O", 0.7908, 0.9773, 0.6655], ["Ta", 0.2978, 0.6388, 0.6631], ["O", 0.5214, 0.2381, 0.8517], ["O", 0.7557, 0.4561, 0.8989], ["O", 0.4904, 0.9599, 0.6678], ["O", 0.7776, 0.7618, 0.6186], ["O", 0.2339, 0.9801, 0.6832], ["Ta", 0.1972, 0.3666, 0.8432], ["O", 0.4712, 0.616, 0.34], ["Ta", 0.8225, 0.8006, 0.5352], ["O", 0.2771, 0.1404, 0.4054], ["O", 0.9016, 0.5718, 0.4395], ["Sm", 0.1308, 0.1235, 0.5377], ["Ta", 0.0983, 0.3966, 0.4432], ["H", 0.2216, 0.1571, 0.2918], ["H", 0.6115, 0.4145, 0.3459], ["H", 0.4391, 0.0098, 0.3263], ["H", 0.2254, 0.5708, 0.2148], ["H", 0.8184, 0.4278, 0.9148], ["H", 0.5957, 0.3054, 0.8765], ["H", 0.1391, 0.7556, 0.8505], ["H", 0.4494, 0.1615, 0.8728]]}, "structure_after_r2scan": {"lattice_angstrom": [[10.97, 0.0, 0.0], [-5.485, 9.5, 0.0], [0.0, 0.0, 24.14]], "sites_fractional": [["W", 0.229, 0.7553, 0.0674], ["S", 0.896, 0.4204, 0.0039], ["S", 0.8967, 0.4208, 0.133], ["W", 0.3955, 0.0876, 0.0681], ["S", 0.0615, 0.7544, 0.0026], ["S", 0.0631, 0.7548, 0.1331], ["W", 0.229, 0.2544, 0.0678], ["S", 0.8958, 0.9213, 0.0032], ["S", 0.896, 0.9204, 0.1335], ["W", 0.3967, 0.5874, 0.0666], ["S", 0.06, 0.2507, 0.0035], ["S", 0.063, 0.2545, 0.1334], ["W", 0.5621, 0.9209, 0.0676], ["S", 0.2288, 0.5883, 0.0024], ["S", 0.23, 0.5879, 0.1307], ["W", 0.5625, 0.4212, 0.0683], ["S", 0.229, 0.0877, 0.0029], ["S", 0.2291, 0.0881, 0.1331], ["W", 0.7295, 0.7546, 0.0682], ["S", 0.3967, 0.4199, 0.0025], ["S", 0.3955, 0.4218, 0.1328], ["W", 0.8953, 0.087, 0.0688], ["S", 0.5644, 0.7556, 0.0021], ["S", 0.5614, 0.7537, 0.1324], ["W", 0.7285, 0.2536, 0.0684], ["S", 0.3958, 0.9218, 0.0024], ["S", 0.3955, 0.9207, 0.1328], ["W", 0.896, 0.5882, 0.0684], ["S", 0.5623, 0.2543, 0.0034], ["S", 0.562, 0.254, 0.1333], ["W", 0.0624, 0.921, 0.0681], ["S", 0.7293, 0.5883, 0.0038], ["S", 0.7293, 0.5879, 0.1335], ["W", 0.0627, 0.4195, 0.0675], ["S", 0.7297, 0.0879, 0.0032], ["S", 0.7276, 0.0866, 0.1334], ["Ta", 0.5159, 0.1641, 0.5267], ["Ta", 0.5795, 0.6494, 0.395], ["O", 0.3582, 0.1916, 0.5079], ["Ta", 0.7742, 0.7964, 0.7009], ["O", 0.491, 0.2905, 0.3552], ["Ta", 0.1666, 0.9416, 0.3621], ["O", 0.1593, 0.4274, 0.707], ["O", 0.1984, 0.5425, 0.8152], ["O", 0.1689, 0.0374, 0.299], ["O", 0.4296, 0.9819, 0.4815], ["O", 0.4427, 0.138, 0.6023], ["O", 0.205, 0.4053, 0.9128], ["O", 0.9398, 0.9976, 0.7529], ["O", 0.3641, 0.3373, 0.7089], ["O", 0.3583, 0.7481, 0.5245], ["O", 0.3354, 0.9364, 0.3525], ["O", 0.9635, 0.8976, 0.3889], ["O", 0.9163, 0.3434, 0.4788], ["Ta", 0.2563, 0.4553, 0.3076], ["O", 0.5136, 0.7179, 0.4561], ["O", 0.6108, 0.6178, 0.7028], ["O", 0.553, 0.2178, 0.7323], ["O", 0.6892, 0.8315, 0.367], ["O", 0.7462, 0.103, 0.7679], ["O", 0.8089, 0.6008, 0.5323], ["Ta", 0.7432, 0.0381, 0.6038], ["O", 0.4495, 0.9416, 0.7762], ["O", 0.6496, 0.4413, 0.6416], ["O", 0.6639, 0.6382, 0.8773], ["O", 0.6725, 0.8716, 0.5509], ["O", 0.5835, 0.2709, 0.4582], ["Ta", 0.5613, 0.5559, 0.6264], ["O", 0.7845, 0.9725, 0.866], ["O", 0.3801, 0.3873, 0.6005], ["O", 0.8977, 0.9608, 0.4911], ["O", 0.643, 0.4655, 0.7874], ["O", 0.2011, 0.8012, 0.8258], ["O", 0.8778, 0.4132, 0.7063], ["O", 0.7583, 0.7211, 0.4501], ["O", 0.4401, 0.6437, 0.6316], ["O", 0.1946, 0.4616, 0.6079], ["Sm", 0.0989, 0.9092, 0.7689], ["O", 0.2224, 0.9274, 0.5588], ["O", 0.915, 0.7572, 0.8281], ["O", 0.684, 0.9951, 0.4441], ["O", 0.2028, 0.5319, 0.4552], ["O", 0.7056, 0.5864, 0.3587], ["O", 0.7179, 0.1745, 0.6522], ["Ta", 0.8802, 0.6831, 0.3943], ["Ta", 0.3227, 0.9522, 0.6323], ["O", 0.9545, 0.1521, 0.4026], ["O", 0.9314, 0.5253, 0.8107], ["O", 0.2155, 0.5603, 0.2575], ["Ta", 0.3319, 0.7404, 0.7921], ["O", 0.4588, 0.7478, 0.8496], ["O", 0.1242, 0.1508, 0.6328], ["O", 0.0745, 0.1584, 0.8448], ["O", 0.2515, 0.3075, 0.2768], ["O", 0.4514, 0.4536, 0.4391], ["Ta", 0.8998, 0.0917, 0.8058], ["O", 0.1207, 0.3921, 0.3623], ["Ta", 0.5476, 0.8906, 0.4961], ["O", 0.7009, 0.3155, 0.5547], ["Ta", 0.7696, 0.3693, 0.6381], ["O", 0.5818, 0.5997, 0.5484], ["Ta", 0.8416, 0.9685, 0.4181], ["O", 0.9645, 0.8615, 0.5685], ["O", 0.9125, 0.1375, 0.5756], ["Ta", 0.6454, 0.7832, 0.8488], ["Ta", 0.4203, 0.2704, 0.4287], ["Ta", 0.7846, 0.5693, 0.8374], ["O", 0.1568, 0.6582, 0.7302], ["Ta", 0.2318, 0.3297, 0.6538], ["Ta", 0.0223, 0.4738, 0.7588], ["O", 0.2382, 0.7465, 0.6249], ["O", 0.1465, 0.8439, 0.4422], ["O", 0.3676, 0.3928, 0.8203], ["O", 0.6845, 0.7976, 0.7763], ["O", 0.9951, 0.3022, 0.7986], ["O", 0.5992, 0.0446, 0.5543], ["O", 0.0312, 0.7408, 0.3437], ["O", 0.0702, 0.6303, 0.521], ["Ta", 0.22, 0.8048, 0.5042], ["Ta", 0.5865, 0.0714, 0.7268], ["O", 0.296, 0.1242, 0.7879], ["Ta", 0.8787, 0.4805, 0.5162], ["O", 0.9211, 0.7678, 0.7093], ["O", 0.1614, 0.2886, 0.4906], ["O", 0.9281, 0.4751, 0.5974], ["Ta", 0.4402, 0.299, 0.7735], ["Sm", 0.3474, 0.5219, 0.5203], ["O", 0.3954, 0.6913, 0.7296], ["O", 0.7531, 0.9505, 0.669], ["Ta", 0.2699, 0.6178, 0.6631], ["O", 0.5131, 0.2345, 0.8503], ["O", 0.7505, 0.4426, 0.8983], ["O", 0.4822, 0.9501, 0.6656], ["O", 0.7442, 0.7362, 0.6209], ["O", 0.2295, 0.9704, 0.6885], ["Ta", 0.1907, 0.3652, 0.843], ["O", 0.4372, 0.5764, 0.3405], ["Ta", 0.7923, 0.7673, 0.5365], ["O", 0.2439, 0.1162, 0.4069], ["O", 0.8834, 0.5477, 0.4385], ["Sm", 0.1092, 0.0845, 0.5416], ["Ta", 0.0697, 0.3491, 0.4412], ["H", 0.1998, 0.1364, 0.288], ["H", 0.5808, 0.367, 0.3431], ["H", 0.4149, 0.9954, 0.3295], ["H", 0.2095, 0.5639, 0.2176], ["H", 0.8161, 0.4345, 0.9228], ["H", 0.5885, 0.2939, 0.8766], ["H", 0.1173, 0.7257, 0.843], ["H", 0.4415, 0.1495, 0.8678]]}, "definitions": "The barrier for holes is the channel's valence edge less the insulator's, and that for electrons is the insulator's conduction edge less the channel's. By our own rule, the glass's valence edge passes over one filled level for every 20 anions, which in oxides usually puts it 0.2 to 0.7 eV under the highest, and with nitrogen can put it further. Its conduction edge passes over up to as many empty levels that are spread over fewer than ten atoms.", "run_times": ["r²SCAN and HSE06 on the channel in our DFT code, 2 runs (3 to 12 atoms): 22 to 28 s each on 16 vCPUs (AMD EPYC, Intel Xeon).", "melt, quench and vibrations of the glass with PET-MAD, 6 runs (102 atoms): 1,715 to 2,418 s each on 4 vCPUs (AMD EPYC).", "r²SCAN relaxation of the glass in our DFT code, 6 runs (102 atoms): 250 to 516 s each on 16 vCPUs (AMD EPYC, Intel Xeon).", "levels of the glass in our DFT code, once with HSE06 and twice with dielectric-dependent PBE0, 6 runs (102 atoms): 305 to 469 s each on 16 vCPUs (AMD EPYC, Intel Xeon).", "melt and quench of the film with PET-MAD, 16 runs (114 atoms): 1,420 to 2,032 s each on 4 vCPUs (AMD EPYC).", "relaxation of the sheet on the film with PET-MAD and D3, 16 runs (150 atoms): 316 to 597 s each on 4 vCPUs (AMD EPYC).", "r²SCAN+rVV10 relaxation of the stack in our DFT code, 16 runs (150 atoms): 61 to 243 s each on 16 vCPUs (AMD EPYC, Intel Xeon)."]}